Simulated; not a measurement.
{"formula": "NaAg2IrCl8", "space_group": "P2/m", "property": "magnetic ground state among collinear orders", "method": {"name": "r²SCAN+rVV10", "program": "The DFT code, and the DFT code for spin–orbit coupling, in r²SCAN's locally collinear form", "known_error": "On oxides and halides that come out as metals without a U in our tests, it told rightly whether a magnet has a net moment or is an antiferromagnet in 25 of 44, and gave moments to 32 of 38 that have no magnetic order. Its competing phases and elements may have used any of our builds. Put on one zero, their energies agreed within 0.13 meV per atom in nine of ten, but about one magnetic run in fifty ended in another state."}, "notes": ["The moments are spins alone, and a site's is that within a sphere whose radius is about 0.4 of its atom's shortest bond. That holds only a third to three quarters of a 4d or 5d ion's spin.", "A label such as Cl1 counts that element's sites, in the structure's order.", "The values with spin–orbit coupling rest on a further run, with no atom moved and the spins started along c. All the others leave it out.", "Without a U, r²SCAN+rVV10 can turn an insulating oxide or halide with moments into a metal.", "The magnetic orders were compared without spin–orbit coupling, which is strong on Ir, and can change which is lowest.", "r²SCAN+rVV10 can give a metal moments that are too large, or that the real one lacks, and can choose the wrong order."], "caution": "Some of these results are doubtful; see the notes after them.", "values": {"magnetic_order": "ferromagnetic", "kind_of_order_is_decided_in_this_method": false, "net_moment_μB_per_formula_unit": 1.96, "magnetisation_T": 0.083, "site_moments_μB": {"Ag": 0.26, "Ir": 0.38, "Cl1": 0.2, "Cl2": 0.14, "Cl3": 0.04}, "spin_polarisation_at_fermi_level_percent": -71, "with_spin_orbit": {"sizes_of_spin_moments_μB": {"Ag": 0.19, "Ir": 0.07, "Cl": {"from": 0.02, "to": 0.16}}, "net_spin_moment_μB_per_formula_unit": 0.99}, "without_it_on_the_same_k_points": {"sizes_of_spin_moments_μB": {"Ag": 0.26, "Ir": 0.38, "Cl": {"from": 0.04, "to": 0.2}}, "net_spin_moment_μB_per_formula_unit": 1.95}, "list_of_orders": [{"order": "parallel spins", "energy_meV_per_magnetic_atom": 0}, {"order": "spins opposed in none of the Ag–Ag pairs at 3.65 Å, none of the Ag–Ir pairs at 3.84 Å, none of the Ag–Ag pairs at 3.97 Å, all of the Ag–Ir pairs at 5.91 Å and all of the Ag–Ag pairs at 5.97 Å", "energy_meV_per_magnetic_atom": 0.2}, {"order": "spins opposed in none of the Ag–Ag pairs at 3.65 Å, half of the Ag–Ir pairs at 3.84 Å, none of the Ag–Ag pairs at 3.97 Å, half of the Ag–Ir pairs at 5.91 Å and none of the Ag–Ag pairs at 5.97 Å (0.1 μB on Ir)", "energy_meV_per_magnetic_atom": 1.5}, {"order": "spins opposed in all of the Ag–Ag pairs at 3.65 Å, none of the Ag–Ir pairs at 3.84 Å, none of the Ag–Ag pairs at 3.97 Å, all of the Ag–Ir pairs at 5.91 Å and all of the Ag–Ag pairs at 5.97 Å", "energy_meV_per_magnetic_atom": 5.6}]}, "structure": {"cell": {"a": 5.967, "b": 7.615, "c": 6.586, "beta": 113.12}, "sites": [["Na", "1a", 0, 0, 0], ["Ag", "2k", 0, 0.2395, 0.5], ["Ir", "1b", 0, 0.5, 0], ["Cl", "2m", 0.2601, 0, 0.7408], ["Cl", "2n", 0.2136, 0.5, 0.7718], ["Cl", "4o", 0.26, 0.2863, 0.2255]], "relaxed_in": "r²SCAN+rVV10", "starting_structure": "a calculated one from the Alexandria database"}, "ground_state": {"method": "r²SCAN+rVV10", "program": "The DFT code, and the DFT code for spin–orbit coupling, in r²SCAN's locally collinear form", "energy_above_hull_meV_per_atom": 21}, "notes_on_the_results": {"notes": ["By their coarse meshes of k-points, the list's energies can be several meV off.", "The polarisation is averaged over about 0.1 eV, and is negative since it favours the minority spin.", "The magnetic order is undecided, since the lowest states are too close to rank with confidence. One of them has opposed spins and no net moment, and the values are for another.", "This is the lowest state found from 23 collinear starts. The list's distances and energies, per Ag or Ir atom, are from rougher runs with fewer k-points, on the structure relaxed from parallel spins. With the two compared states relaxed and with the full k-points, the best other state lies within 0.1 meV per Ag or Ir atom of it. The list leaves out further states, from +2.7 up.", "The majority spin has a gap of 2.45 eV, with the Fermi level within 0.05 eV of its lower edge.", "The run with the coupling was started afresh, and also from larger moments. The starts ended within 0.1 meV per atom of each other, and the first is given. With the coupling, single spins ended up to 53° from their starting order and axis, so its changes include that. The spins' common axis was held where it started, and another may be lower in energy.", "With spin–orbit coupling, Ir's spin density can point many ways within each atom, and r²SCAN has no unique form for that. The run with it takes the locally collinear form, which follows the spin's direction at each point. The gap and Ir's spin can depend strongly on that choice, and on the code. The projected form, which is the DFT code's default and takes only the spin along one axis, tends to give narrower gaps, and the multicollinear form wider ones. None is known to be the most accurate.", "The integral of the spin density's size, whatever its direction, is 1.64 μB per formula unit with the coupling and 2.08 without it."]}}